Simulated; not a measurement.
{"formula": "Zr3PdZn3", "space_group": "Imm2", "property": "magnetic ground state among collinear orders", "method": {"name": "r²SCAN", "program": "dft", "known_error": "On metals with no moment on V to Ni or in an f shell in our tests, it told rightly whether a magnet has a net moment or is an antiferromagnet in 4 of 7, gave moments to 7 of 18 that have no magnetic order, and made weak magnets' moments several times too large. Its competing phases and elements may have used any of our builds. Put on one zero, their energies agreed within 0.13 meV per atom in nine of ten, but about one magnetic run in fifty ended in another state."}, "notes": ["The moments are spins alone, and a site's is that within a sphere whose radius is about 0.4 of its atom's shortest bond.", "A label such as Zr1 counts that element's sites, in the structure's order."], "caution": "Some of these results are doubtful; see the notes after them.", "structure": {"cell": {"a": 3.217, "b": 4.246, "c": 18.597}, "sites": [["Zr", "2a", 0, 0, 0], ["Zr", "2a", 0, 0, 0.3982], ["Zr", "2b", 0, 0.5, 0.1964], ["Pd", "2b", 0, 0.5, 0.6315], ["Zn", "2a", 0, 0, 0.554], ["Zn", "2a", 0, 0, 0.8392], ["Zn", "2b", 0, 0.5, 0.7675]], "relaxed_in": "r²SCAN", "starting_structure": "a calculated one from the Alexandria database"}, "values": {"magnetic_order": "ferromagnetic", "kind_of_order_is_decided_in_this_method": true, "net_moment_μB_per_formula_unit": 1.32, "magnetisation_T": 0.12, "site_moments_μB": {"Zr1": 0.23, "Zr2": 0.21, "Zr3": 0.25, "Pd": 0.05}, "spin_polarisation_at_fermi_level_percent": -4, "list_of_orders": [{"order": "parallel spins", "energy_meV_per_magnetic_atom": 0}, {"order": "no moments", "energy_meV_per_magnetic_atom": 11.5}]}, "ground_state": {"method": "r²SCAN", "program": "dft", "energy_above_hull_meV_per_atom": 79}, "notes_on_the_results": {"notes": ["By their coarse meshes of k-points, the list's energies can be several meV off.", "The polarisation is averaged over about 0.1 eV, and is negative since it favours the minority spin.", "DFT often gives a metal weak moments that the real one lacks, so this one's may not be real.", "This is the lowest state found from eight collinear starts. The list's distances and energies, per Zr, are from rougher runs with fewer k-points, on the structure relaxed from parallel spins. With the two compared states relaxed and with the full k-points, the best other state lies 7.8 meV per Zr higher."]}}